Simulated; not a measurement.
{"material": "amorphous SiO₂/largely crystalline HfO₂ with an oxide layer of 75% Y and 25% Lu", "family": "dipole layers between amorphous silica and largely crystalline hafnia", "design": {"dopant": "Y", "codopant": "Lu", "share": 25}, "added_cations_1e14_per_cm2": {"Lu": 1.81, "Y": 5.44}, "method": "Learned potentials made this structure. NEP89 quenched the two films, and PET-MAD relaxed them, and then, with every mass set to 25 u, melted the middle of the stack at 5000 K, held it at 3200 K for 4.5 ps, cooled it to 1400 K in 9 ps and then to 100 K, and relaxed it. r²SCAN at 500 eV (PAW, Γ point, dipole correction) then relaxed it for up to 12 steps, towards 0.12 eV/Å. Atoms tagged 0 stayed where the potentials put them, and those tagged 2 moved as one body. The undoped stacks' and crystalline oxides' values were calculated beforehand in the DFT code, with the same PAW files. A threshold shift is the vacuum step of a blank, which is the same stack with a layer of HfO₂, less this stack's.", "check_against_measurements": "This method missed its check: for six elements, differences between mean shifts were 0.32 V off, where 0.25 was allowed and predicting no change gives 0.44. That supports a large change's direction, and not its size. The other quantities are unchecked. No measured shift was compared for Lu. Measured with Y alone, in other stacks: −0.14 V for 0.1 nm of its oxide, and −0.22 V for 0.7 nm (Zheng et al., IEEE Transactions on Electron Devices, 2022).", "limits": "There is no silicon channel, gate metal or fixed charge, and the layer was put at the interface by hand. The potentials have no explicit long-range electrostatics. PET-MAD's energies favour large dipoles more than r²SCAN's do, so it probably exaggerates differences between layers. The slab's free faces can set its gap. The melt's height is fixed by an assumed volume for each oxide, which the added thickness mostly repeats.", "note": "This is one small glass. Its step scatters from glass to glass by 0.6 to 1.2 V, depending on the layer, so only the mean of many is a prediction. A state's shares are as the DFT code divides it among the atoms, and another division would give other shares.", "zero_of_the_shifts": "The blank only adds HfO₂ to HfO₂, which should shift nothing, yet its vacuum step lies 0.26 ± 0.05 V from that of the stack with no layer, for an unknown cause. So the zero of these shifts is unsure by about that much, and those from the blank were mostly more negative than the measured ones.", "threshold_shift_of_all_cells_V": {"mean": -0.288, "standard_error": 0.077, "cells": 128, "mean_from_the_stack_with_no_layer": -0.024}, "r2SCAN": {"vacuum_step_hafnia_less_silica_eV": -1.036, "slab_gap_eV": 4.279, "highest_filled_state_shares": {"O": 0.93, "Si": 0.01, "Hf": 0.01, "Lu": 0.04, "Y": 0.02}, "lowest_empty_state_shares": {"O": 0.38, "Si": 0.0, "Hf": 0.61, "Lu": 0.0, "Y": 0.0}, "threshold_shift_V": 0.24, "largest_force_left_eV_per_angstrom": 0.073, "dopants": {"Lu": {"effective_coordination_number": 4.95, "oxygen_bond_angstrom": 2.21, "share_of_its_oxygens_on_Si": 0.4, "share_of_its_oxygens_on_Hf": 0.4}, "Y": {"effective_coordination_number": 4.82, "oxygen_bond_angstrom": 2.245, "share_of_its_oxygens_on_Si": 0.35, "share_of_its_oxygens_on_Hf": 0.57}}, "Si_O_Si_bridges": 43, "oxygens_on_one_Si": 10, "O_O_bonds": 0}, "structure_from_the_learned_potentials": {"cell_angstrom": [10.5, 10.5, 29.0], "elements": "O Si O O Si O O O Si O O O Si Si O O Si O O Si Si Si O O O O O O O Si Si O O Si O Si Si O Si O O O O O O O Si O O Si O Si O Si O Si O O O Si O O O Si O O Si Si O O O O O O Hf O O Hf O Hf O Hf O O Hf O O O O O O Hf O O Hf Hf O O Hf O Hf O O O O O O Hf Hf Hf O Hf O Hf Hf O Hf O O O O Hf O O O Hf Hf O O Hf O O O Hf O O Hf O O O Hf O O O Lu O O O Lu O Y Y Y O O O Y O Y Y O O O O", "tags": "11101001111001111000000001101101110011010000100011111010011010010000101122212222121121212211212111112211211111222112112211221221122212111222122111111111111111111111", "positions_angstrom": [[8.201, 0.709, 15.212], [9.386, 8.836, 12.158], [5.93, 6.102, 9.096], [5.727, 4.44, 7.264], [3.809, 7.171, 12.91], [9.86, 3.636, 5.865], [4.069, 10.345, 7.603], [7.194, 7.863, 10.23], [9.556, 0.454, 14.311], [6.837, 3.78, 9.596], [2.649, 6.267, 12.238], [3.89, 1.062, 5.261], [5.192, 7.603, 6.049], [6.029, 0.914, 10.969], [1.23, 5.052, 10.34], [3.248, 5.786, 9.043], [1.685, 6.176, 9.25], [2.062, 2.992, 5.614], [9.553, 6.292, 6.023], [6.739, 4.906, 8.422], [4.602, 10.347, 6.058], [10.162, 10.208, 6.491], [0.714, 2.523, 7.801], [4.682, 3.587, 5.177], [3.867, 2.398, 7.519], [8.35, 7.798, 12.787], [3.102, 1.328, 9.71], [0.279, 1.008, 5.693], [8.863, 2.222, 8.93], [8.383, 8.56, 9.339], [3.622, 2.554, 5.9], [1.644, 7.588, 10.052], [5.181, 1.57, 12.193], [5.808, 8.242, 10.947], [6.201, 0.14, 6.226], [4.479, 6.776, 8.892], [1.712, 8.491, 11.393], [2.287, 1.458, 12.339], [4.22, 1.172, 8.545], [0.541, 1.61, 10.258], [7.399, 4.626, 5.289], [4.439, 8.884, 5.351], [8.222, 4.952, 7.736], [5.248, 6.187, 5.254], [5.584, 1.121, 9.415], [1.017, 6.368, 7.73], [5.783, 4.693, 5.672], [9.318, 7.638, 8.358], [3.465, 3.993, 11.654], [2.072, 4.769, 11.75], [1.814, 9.948, 10.778], [1.953, 1.053, 10.82], [9.215, 10.264, 12.89], [8.778, 4.847, 6.189], [5.849, 9.819, 11.391], [7.301, 9.563, 6.728], [8.658, 9.953, 5.95], [0.044, 9.97, 15.148], [7.032, 4.686, 13.269], [10.303, 7.266, 7.114], [10.133, 1.95, 13.977], [10.142, 0.188, 8.045], [4.367, 7.405, 7.419], [8.084, 2.892, 10.174], [7.586, 9.566, 8.331], [0.325, 8.695, 6.46], [10.347, 1.604, 8.812], [0.586, 2.57, 6.185], [8.997, 3.775, 11.103], [6.732, 8.081, 6.326], [9.268, 9.175, 10.541], [4.534, 8.008, 9.96], [8.725, 9.472, 21.809], [5.226, 6.75, 22.008], [1.727, 8.224, 23.394], [7.152, 5.247, 20.01], [3.468, 1.828, 23.818], [10.472, 0.387, 22.288], [5.219, 4.22, 21.811], [10.473, 5.636, 22.295], [5.618, 7.0, 18.858], [5.228, 8.223, 23.398], [7.455, 8.856, 19.021], [0.422, 8.276, 12.326], [6.974, 0.386, 22.295], [3.668, 0.385, 20.075], [6.972, 1.825, 23.823], [0.113, 3.325, 16.181], [10.476, 9.519, 23.761], [1.724, 6.749, 22.006], [6.67, 0.433, 20.229], [8.913, 4.24, 19.693], [1.722, 1.5, 22.002], [3.391, 5.556, 20.156], [8.72, 2.972, 23.399], [1.81, 9.894, 19.681], [1.763, 5.309, 15.277], [2.457, 8.363, 16.321], [4.97, 3.381, 16.495], [6.826, 3.391, 16.08], [1.72, 2.972, 23.395], [6.979, 9.519, 23.771], [2.604, 0.862, 14.983], [8.937, 4.91, 17.8], [3.475, 7.08, 23.818], [3.209, 8.222, 19.743], [8.872, 2.359, 19.109], [3.067, 6.411, 16.181], [0.359, 9.063, 16.889], [5.214, 8.746, 19.688], [10.472, 1.825, 23.819], [3.474, 5.636, 22.293], [8.725, 6.75, 22.007], [10.491, 5.333, 16.324], [5.144, 5.122, 19.386], [8.723, 1.503, 22.006], [1.683, 6.628, 19.562], [10.493, 5.526, 20.135], [3.478, 9.522, 23.769], [10.477, 7.077, 23.822], [5.393, 3.246, 18.76], [8.553, 0.135, 19.347], [5.231, 9.47, 21.813], [5.224, 1.499, 22.009], [9.351, 10.208, 17.588], [8.727, 8.223, 23.396], [6.973, 5.635, 22.296], [10.485, 0.218, 20.169], [0.721, 8.309, 19.017], [3.473, 0.386, 22.292], [6.963, 4.268, 23.772], [1.73, 9.471, 21.808], [1.778, 10.456, 17.76], [5.22, 2.974, 23.397], [9.87, 7.326, 16.827], [7.011, 0.998, 17.805], [5.298, 1.258, 18.94], [8.714, 4.222, 21.814], [6.977, 7.076, 23.823], [1.72, 4.221, 21.812], [3.404, 10.323, 16.459], [10.465, 4.268, 23.768], [3.469, 4.271, 23.769], [7.465, 1.637, 11.06], [1.646, 2.819, 14.498], [7.093, 7.66, 16.048], [4.222, 1.611, 17.169], [9.283, 5.49, 14.736], [7.518, 6.553, 14.186], [4.417, 5.204, 17.264], [6.795, 9.841, 16.315], [7.869, 7.025, 17.94], [5.165, 3.673, 12.865], [1.679, 5.962, 17.737], [4.96, 9.78, 17.993], [4.926, 9.991, 15.127], [3.812, 0.176, 13.288], [4.104, 6.788, 14.432], [8.598, 2.372, 16.809], [9.236, 3.877, 13.149], [5.352, 7.338, 12.274], [4.019, 3.392, 14.737], [1.03, 4.14, 12.83], [3.056, 8.611, 12.499]]}, "structure_after_r2SCAN": {"cell_angstrom": [10.5, 10.5, 29.0], "elements": "O Si O O Si O O O Si O O O Si Si O O Si O O Si Si Si O O O O O O O Si Si O O Si O Si Si O Si O O O O O O O Si O O Si O Si O Si O Si O O O Si O O O Si O O Si Si O O O O O O Hf O O Hf O Hf O Hf O O Hf O O O O O O Hf O O Hf Hf O O Hf O Hf O O O O O O Hf Hf Hf O Hf O Hf Hf O Hf O O O O Hf O O O Hf Hf O O Hf O O O Hf O O Hf O O O Hf O O O Lu O O O Lu O Y Y Y O O O Y O Y Y O O O O", "tags": "11101001111001111000000001101101110011010000100011111010011010010000101122212222121121212211212111112211211111222112112211221221122212111222122111111111111111111111", "positions_angstrom": [[8.2, 0.724, 14.988], [9.434, 8.864, 12.076], [5.921, 6.088, 9.109], [5.727, 4.44, 7.264], [3.906, 7.14, 12.85], [9.86, 3.636, 5.865], [4.069, 10.345, 7.603], [7.24, 7.837, 10.192], [9.568, 0.509, 14.122], [6.824, 3.768, 9.579], [2.78, 6.221, 12.162], [3.89, 1.062, 5.261], [5.192, 7.603, 6.049], [6.076, 0.924, 10.916], [1.182, 5.159, 10.309], [3.24, 5.806, 9.042], [1.691, 6.25, 9.234], [2.062, 2.992, 5.614], [9.553, 6.292, 6.023], [6.739, 4.906, 8.422], [4.602, 10.347, 6.058], [10.162, 10.208, 6.491], [0.714, 2.523, 7.801], [4.682, 3.587, 5.177], [3.867, 2.398, 7.519], [8.343, 7.904, 12.717], [3.097, 1.313, 9.698], [0.279, 1.008, 5.693], [8.854, 2.206, 8.878], [8.404, 8.564, 9.315], [3.622, 2.554, 5.9], [1.717, 7.693, 10.002], [5.176, 1.586, 12.088], [5.864, 8.256, 10.891], [6.201, 0.14, 6.226], [4.479, 6.776, 8.892], [1.764, 8.502, 11.407], [2.289, 1.651, 12.316], [4.22, 1.172, 8.545], [0.527, 1.592, 10.257], [7.399, 4.626, 5.289], [4.439, 8.884, 5.351], [8.222, 4.952, 7.736], [5.248, 6.187, 5.254], [5.605, 1.128, 9.372], [1.017, 6.368, 7.73], [5.783, 4.693, 5.672], [9.318, 7.638, 8.358], [3.448, 3.962, 11.4], [2.099, 4.78, 11.639], [1.919, 10.028, 10.992], [1.961, 1.138, 10.834], [9.303, 10.348, 12.68], [8.778, 4.847, 6.189], [5.92, 9.831, 11.328], [7.301, 9.563, 6.728], [8.658, 9.953, 5.95], [0.084, 10.024, 14.915], [7.018, 4.715, 13.046], [10.303, 7.266, 7.114], [10.112, 2.021, 13.858], [10.142, 0.188, 8.045], [4.367, 7.405, 7.419], [8.102, 2.908, 10.12], [7.586, 9.566, 8.331], [0.325, 8.695, 6.46], [10.347, 1.604, 8.812], [0.586, 2.57, 6.185], [9.057, 3.817, 10.97], [6.732, 8.081, 6.326], [9.333, 9.181, 10.464], [4.569, 8.033, 9.931], [8.765, 9.578, 21.539], [5.266, 6.856, 21.738], [1.767, 8.33, 23.124], [7.205, 5.356, 19.734], [3.508, 1.934, 23.548], [10.512, 0.493, 22.018], [5.259, 4.326, 21.542], [10.513, 5.742, 22.025], [5.648, 7.098, 18.615], [5.268, 8.329, 23.129], [7.482, 8.968, 18.734], [0.441, 8.229, 12.275], [7.014, 0.492, 22.025], [3.718, 0.481, 19.817], [7.012, 1.931, 23.553], [0.184, 3.456, 15.946], [10.516, 9.625, 23.491], [1.764, 6.855, 21.736], [6.717, 0.523, 19.976], [8.958, 4.328, 19.428], [1.762, 1.606, 21.732], [3.433, 5.661, 19.9], [8.76, 3.078, 23.129], [1.851, 10.0, 19.428], [1.764, 5.555, 15.027], [2.509, 8.442, 16.116], [5.019, 3.457, 16.27], [6.861, 3.446, 15.807], [1.76, 3.078, 23.125], [7.019, 9.625, 23.501], [2.628, 0.887, 14.818], [8.972, 4.991, 17.55], [3.515, 7.186, 23.548], [3.254, 8.326, 19.491], [8.923, 2.453, 18.833], [3.093, 6.5, 16.024], [0.404, 9.144, 16.662], [5.255, 8.841, 19.444], [10.512, 1.931, 23.549], [3.514, 5.742, 22.023], [8.765, 6.856, 21.737], [10.516, 5.459, 16.077], [5.178, 5.216, 19.126], [8.763, 1.609, 21.736], [1.72, 6.728, 19.337], [10.515, 5.638, 19.878], [3.518, 9.628, 23.5], [10.517, 7.183, 23.552], [5.468, 3.334, 18.516], [8.6, 0.253, 19.078], [5.271, 9.576, 21.543], [5.264, 1.605, 21.739], [9.403, 10.298, 17.34], [8.767, 8.329, 23.126], [7.013, 5.741, 22.026], [10.531, 0.336, 19.906], [0.774, 8.408, 18.778], [3.513, 0.492, 22.022], [7.003, 4.374, 23.503], [1.77, 9.577, 21.538], [1.818, 10.548, 17.517], [5.26, 3.08, 23.128], [9.909, 7.42, 16.63], [7.071, 1.086, 17.567], [5.354, 1.356, 18.698], [8.754, 4.328, 21.545], [7.017, 7.182, 23.554], [1.76, 4.327, 21.542], [3.469, 10.374, 16.274], [10.505, 4.374, 23.499], [3.509, 4.377, 23.5], [7.499, 1.665, 11.034], [1.688, 2.823, 14.315], [7.108, 7.699, 15.872], [4.287, 1.69, 16.927], [9.234, 5.585, 14.544], [7.419, 6.597, 14.012], [4.459, 5.266, 17.056], [6.833, 9.874, 16.125], [7.909, 7.089, 17.749], [5.147, 3.717, 12.66], [1.716, 6.015, 17.538], [5.011, 9.867, 17.749], [4.954, 10.019, 14.906], [3.794, 0.193, 13.134], [4.281, 6.74, 14.346], [8.653, 2.456, 16.533], [9.244, 3.956, 13.022], [5.44, 7.34, 12.206], [4.016, 3.459, 14.538], [1.053, 4.189, 12.722], [3.104, 8.552, 12.504]]}, "run_times": ["melt and quench of 2 cells with the learned potential PET-MAD, 64 runs (164 atoms): 2,551 to 5,134 s each on 4 vCPUs (AMD EPYC, Intel Xeon).", "r²SCAN relaxation, 128 runs (164 atoms): 140 to 786 s each on 16 vCPUs (AMD EPYC, Intel Xeon).", "HSE06 single point, 4 runs (164 atoms): 558 to 772 s each on 16 vCPUs (AMD EPYC)."]}